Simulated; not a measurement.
{"formula": "ZrOS", "space_group": "P2_13", "property": "core-level shift in X-ray photoemission", "of": {"line": "S 2p", "reference": "2H-TaS₂, in space group 194"}, "method": {"name": "r²SCAN without spin–orbit coupling, with a core electron taken out of one atom in a supercell of 48 atoms, and the valence electrons relaxed (ΔSCF). Our own script subtracts the reference crystal's result", "program": "VASP 6.6.1, with our DFT code and pydefect 0.10.1 for a charged supercell's images", "known_error": "In our tests on 16 lines of oxides with a gap, 11 shifts were 0.4 to 1.5 eV above the measured ones, by 1.1 on average, and the others, which were Ti's and those of the narrow-gap Bi₂O₂Se, were up to 0.8 below them."}, "notes": ["The hole leaves the supercell charged. The screening part includes a correction of +0.33 eV for its periodic images, with the electrons' permittivity of 7.0 that our DFT code gives in r²SCAN.", "Counted from the valence band's top, as the known error's measurements of such crystals are too, a shift tells as much of that top as of the atom's charge. Counted from the Fermi level, as most spectra are, the line would lie higher by up to that top's real distance from the conduction band. The top is r²SCAN's, whose error differs between kinds of state, so a small shift between two crystals with unlike tops may be the functional's.", "A positive shift is a higher binding energy than the reference's. The initial-state part is from the level's depth in the ground state, and the screening part is positive where the hole is screened less well than in the reference. Satellites, vibrations and surfaces are left out.", "The level's depth is from the crystal's own cell, and the screening part from two runs of the supercell with the same settings, with the hole and without. There the hole's atom is a species of its own, and the others may have softer PAW files.", "The reference was calculated at its measured structure.", "The remaining notes are on the crystal's structure and ground state.", "The gap in r²SCAN is typically 20 to 30% too narrow, by our tests."], "values": {"binding_energy_from_the_valence_band_top_eV": 159.87, "binding_energy_shift_eV": -0.94, "initial_state_part_eV": -1.57, "screening_part_eV": 0.63, "counted_from": "the valence band's top", "reference_counted_from": "the Fermi level"}, "structure": {"cell": {"a": 5.723}, "sites": [["Zr", "4a", 0.3212, 0.3212, 0.3212], ["O", "4a", 0.905, 0.905, 0.905], ["S", "4a", 0.5821, 0.5821, 0.5821]], "relaxed_in": "r²SCAN", "starting_structure": "a measured one from the Crystallography Open Database"}, "ground_state": {"method": "r²SCAN", "program": "our DFT code", "energy_above_hull_meV_per_atom": 0, "magnetic_order": "none"}, "notes_on_the_results": {"notes": ["The remaining notes are on the crystal's structure and ground state.", "An estimate puts this formula's other structure higher. It rests on a stored DFT result in our DFT code's r²SCAN+rVV10, shifted by a fit to the scale of our DFT code's r²SCAN. Only the shift depends on a structure that a learned potential relaxed."]}, "run_times": {"this_property": ["Our DFT code, r²SCAN DFPT permittivity and Born charges with their ground state (12 atoms, 5×5×5 k-mesh, 6×6×6 k-mesh for the field's response in a reduced basis): 94 s on 16 vCPUs (AMD EPYC).", "pydefect, image-charge correction: 2 s on 4 vCPUs (AMD EPYC).", "Its runs, timed or not, include those on its reference."]}}